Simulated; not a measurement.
{"material": "amorphous Si₅₃Zn₃₆Zr₁₁ oxide", "family": "silicate glasses and oxynitrides", "design": {"base": "Si", "second": "Zn", "second_percent": 36, "third": "Zr", "third_percent": 11, "fourth": null, "fourth_percent": 0, "nitrogen": 0}, "nominal_atomic_percent": {"O": 62.12, "Si": 20.08, "Zn": 13.64, "Zr": 4.17}, "method": "One cell of this glass, which learned potentials quenched from the melt and DFT then relaxed. One cell's values scatter about the glass's. Springs kept the hot anions from pairing. So fast a quench leaves more disorder than a real glass has, and the composition may really crystallise or unmix. VASP then calculated the cells in r²SCAN+rVV10 at one k-point, without spin. A cell counts as relaxed if no force is over 0.15 eV/Å. A learned potential proposes how the ions follow a strain or a field, and directions in which it slides are pinned. That can leave one cell's modulus a fifth too high. The moduli are Voigt's averages, an upper bound. Neighbours are counted within 1.32 times the cation's usual distance to its three nearest anions, and their means are over the cations. The mean bond length averages each kind of bond's median. The formation energy is from the elements' crystals and molecules, whose runs had their own cutoff and k-meshes, with no correction. The electrons' responses are plain r²SCAN's. The spectrum is of independent electrons on a finer mesh, with the empty bands raised by HSE06's shift. Tauc's line is fitted where α is 30,000 to 200,000 per cm, and no gap is given where it ends well below the cells' lowest transitions. The index is at 633 nm, from ε∞ in a finite field, with that spectrum's dispersion.", "check_against_measurements": {"summary": "Against measurements on dense films and bulk glasses of oxides and oxynitrides, this method's mean error, and its root-mean-square error in a change, were: density 1% low and 5% (45 cases); Young's modulus 18% low and 21% (29 cases); index 1% high and 3% (34 cases); dielectric constant κ 3% low and 37% (76 cases); Tauc gap 13% low and 23% (31 cases, and 1 with no value). Over amorphous materials of all sorts, they were 1% high and 2% for 50 bond lengths, and 1% high and 13% for 53 coordination numbers. No formation energy or thermal conductivity was compared.", "properties": {"density": {"bar": "met", "least_change_taken_as_resolved": "12%"}, "Young's modulus": {"bar": "missed, with an error in a change of 21% (23% among films), against a bar of 11% and 64% for predicting no change", "least_change_taken_as_resolved": "26%"}, "refractive index": {"bar": "missed, with an error in a change of 4.1% among films, against a bar of 3.5% and 19% for predicting no change", "least_change_taken_as_resolved": "7%"}, "dielectric constant κ": {"bar": "missed, with an error in a change of 37% (45% among films), against a bar of 15% and 90% for predicting no change", "least_change_taken_as_resolved": "57%"}, "Tauc gap": {"bar": "missed, with an error in a change of 23%, against a bar of 9% and 39% for predicting no change", "least_change_taken_as_resolved": "26%"}, "mean bond length": {"bar": "missed, with an error in a change of 2.7% among films, against a bar of 2% and 22% for predicting no change", "least_change_taken_as_resolved": "4%"}, "mean coordination number": {"bar": "missed, with an error in a change of 13% (15% among films), against a bar of 10% and 69% for predicting no change", "least_change_taken_as_resolved": "17%"}}}, "atoms_in_the_cell": {"O": 61, "Si": 20, "Zn": 13, "Zr": 4}, "density_g_per_cm3": 3.501, "youngs_modulus_gpa": 80.761, "mean_coordination": 4.297, "mean_bond_length_angstrom": 1.821, "formation_energy_ev_per_atom": -2.67, "static_dielectric_constant": 8.313, "refractive_index": 1.681, "tauc_gap_ev": 5.416, "bulk_modulus_gpa": 70.221, "shear_modulus_gpa": 30.864, "electronic_dielectric_constant": 2.772, "hse06_gap_between_levels_at_gamma_ev": 4.939, "failures": [], "structure_from_the_learned_potential": {"cubic_cell_side_angstrom": 10.962, "positions_angstrom": {"O": [[7.473, 6.055, 7.047], [1.029, 1.009, 7.232], [8.209, 9.864, 2.8], [10.426, 0.342, 9.279], [9.607, 0.581, 0.906], [6.794, 6.474, 4.494], [1.024, 3.181, 0.885], [6.09, 2.603, 6.602], [10.924, 7.555, 9.688], [3.021, 10.326, 2.783], [0.815, 2.608, 9.232], [4.526, 8.949, 0.973], [1.826, 0.645, 4.767], [8.855, 9.461, 10.351], [9.109, 5.542, 10.255], [10.517, 2.207, 5.449], [0.73, 5.081, 9.917], [1.054, 7.261, 1.028], [9.119, 6.644, 2.77], [2.896, 7.761, 2.8], [4.36, 4.195, 7.936], [5.398, 4.884, 5.736], [3.021, 1.944, 2.784], [0.432, 8.872, 3.047], [0.752, 6.282, 3.435], [8.28, 3.567, 5.206], [5.762, 0.093, 7.027], [10.051, 5.934, 7.882], [2.519, 8.436, 5.49], [8.084, 1.013, 5.862], [5.225, 1.694, 9.225], [2.087, 0.342, 9.554], [2.126, 9.417, 7.785], [2.304, 6.72, 7.646], [5.206, 8.804, 3.539], [9.248, 3.116, 0.156], [0.608, 0.853, 2.51], [10.547, 10.596, 5.435], [5.039, 5.978, 9.803], [5.593, 3.425, 3.4], [8.553, 8.968, 7.731], [9.784, 5.801, 5.162], [8.935, 1.671, 3.384], [2.389, 8.685, 10.197], [6.905, 7.918, 9.544], [0.247, 9.668, 0.287], [5.91, 0.833, 4.466], [7.016, 4.176, 9.839], [10.186, 4.182, 2.943], [5.207, 7.373, 6.582], [2.965, 3.683, 10.352], [3.618, 2.835, 5.707], [0.268, 8.077, 6.489], [6.918, 10.572, 9.22], [8.466, 8.465, 5.101], [4.957, 3.657, 0.902], [7.417, 4.299, 1.973], [6.585, 1.718, 1.535], [9.115, 3.43, 8.441], [6.91, 7.28, 1.45], [4.365, 10.104, 9.048]], "Si": [[0.836, 1.073, 8.815], [10.189, 5.676, 3.575], [6.199, 6.258, 5.992], [7.788, 9.207, 9.166], [1.299, 7.553, 2.601], [2.783, 9.889, 9.176], [0.531, 0.926, 5.723], [6.19, 3.211, 1.903], [4.762, 3.579, 6.483], [2.091, 0.661, 3.131], [10.495, 6.022, 9.414], [5.534, 0.21, 8.666], [3.95, 8.992, 2.437], [1.855, 8.054, 6.943], [8.977, 2.148, 4.918], [1.348, 3.654, 10.313], [8.627, 3.89, 9.867], [9.971, 10.568, 10.654], [0.93, 8.284, 10.765], [6.387, 1.149, 5.967]], "Zn": [[7.212, 0.539, 2.817], [7.07, 4.56, 3.977], [6.832, 6.096, 8.962], [5.544, 7.643, 0.071], [8.961, 4.391, 6.841], [8.188, 5.863, 1.169], [4.372, 8.364, 5.197], [0.818, 9.208, 4.863], [8.776, 10.116, 6.1], [3.905, 6.235, 8.334], [4.398, 2.122, 4.142], [10.114, 10.317, 2.493], [3.096, 3.11, 1.331]], "Zr": [[5.001, 3.616, 9.791], [7.431, 8.062, 3.2], [9.368, 7.312, 6.474], [10.195, 2.489, 1.783]]}}, "structure_relaxed_by_dft": {"cubic_cell_side_angstrom": 10.929, "positions_angstrom": {"O": [[7.451, 6.031, 7.023], [1.044, 1.01, 7.209], [8.183, 9.826, 2.773], [10.394, 0.317, 9.243], [9.56, 0.584, 0.902], [6.772, 6.451, 4.477], [1.02, 3.176, 0.895], [6.047, 2.606, 6.58], [10.891, 7.547, 9.653], [3.024, 10.296, 2.773], [0.79, 2.597, 9.214], [4.544, 8.939, 0.962], [1.829, 0.634, 4.749], [8.837, 9.405, 10.337], [9.08, 5.524, 10.206], [10.491, 2.221, 5.425], [0.73, 5.078, 9.892], [1.037, 7.22, 1.035], [9.106, 6.613, 2.758], [2.904, 7.736, 2.782], [4.326, 4.191, 7.927], [5.341, 4.892, 5.731], [3.011, 1.947, 2.771], [0.439, 8.844, 3.046], [0.768, 6.255, 3.45], [8.242, 3.56, 5.185], [5.749, 0.089, 7.01], [10.026, 5.916, 7.845], [2.523, 8.42, 5.483], [8.057, 1.027, 5.856], [5.197, 1.682, 9.201], [2.089, 0.341, 9.544], [2.099, 9.379, 7.783], [2.27, 6.679, 7.62], [5.212, 8.778, 3.529], [9.232, 3.104, 0.139], [0.602, 0.844, 2.5], [10.507, 10.582, 5.412], [5.018, 5.965, 9.781], [5.59, 3.422, 3.398], [8.53, 8.948, 7.709], [9.749, 5.771, 5.159], [8.897, 1.652, 3.368], [2.399, 8.644, 10.189], [6.874, 7.895, 9.502], [0.258, 9.644, 0.303], [5.884, 0.824, 4.452], [6.994, 4.152, 9.8], [10.167, 4.153, 2.954], [5.203, 7.381, 6.585], [2.952, 3.676, 10.309], [3.569, 2.827, 5.697], [0.252, 8.063, 6.461], [6.922, 10.561, 9.206], [8.419, 8.451, 5.081], [4.941, 3.682, 0.909], [7.43, 4.256, 1.957], [6.516, 1.692, 1.512], [9.083, 3.401, 8.382], [6.882, 7.224, 1.434], [4.363, 10.053, 9.02]], "Si": [[0.835, 1.062, 8.792], [10.172, 5.651, 3.576], [6.171, 6.248, 5.979], [7.769, 9.18, 9.148], [1.303, 7.522, 2.605], [2.78, 9.849, 9.164], [0.535, 0.939, 5.704], [6.174, 3.199, 1.895], [4.716, 3.58, 6.469], [2.09, 0.66, 3.112], [10.466, 6.013, 9.377], [5.525, 0.2, 8.649], [3.957, 8.968, 2.424], [1.835, 8.023, 6.923], [8.946, 2.147, 4.899], [1.336, 3.644, 10.285], [8.604, 3.863, 9.812], [9.94, 10.528, 10.63], [0.931, 8.255, 10.744], [6.362, 1.152, 5.952]], "Zn": [[7.176, 0.524, 2.79], [7.077, 4.558, 3.953], [6.816, 6.074, 8.929], [5.509, 7.59, 0.057], [8.996, 4.386, 6.79], [8.185, 5.828, 1.145], [4.374, 8.378, 5.199], [0.844, 9.215, 4.849], [8.741, 10.103, 6.088], [3.88, 6.216, 8.307], [4.378, 2.129, 4.13], [10.082, 10.28, 2.501], [3.087, 3.123, 1.329]], "Zr": [[4.985, 3.602, 9.769], [7.396, 8.033, 3.17], [9.319, 7.302, 6.453], [10.157, 2.478, 1.778]]}}, "run_times": ["melt and quench on the learned potential PET-MAD-S 1.6 (with VASP's single points, to correct its pressure), 6 runs (98 to 101 atoms): 6,287 to 7,680 s each on 4 vCPUs (AMD EPYC).", "r²SCAN+rVV10 relaxation in VASP, 6 runs (98 to 101 atoms): 493 to 2,984 s each on 16 vCPUs (AMD EPYC, Intel Xeon).", "r²SCAN response to a field in VASP, 4 runs (98 to 100 atoms): 1,635 to 2,192 s each on 16 vCPUs (AMD EPYC).", "r²SCAN+rVV10 force constants in VASP, 4 runs (98 to 100 atoms): 1,122 to 2,279 s each on 16 vCPUs (AMD EPYC, Intel Xeon).", "r²SCAN+rVV10 elastic constants in VASP, 6 runs (98 to 101 atoms): 1,649 to 3,180 s each on 16 vCPUs (AMD EPYC, Intel Xeon).", "HSE06 levels in VASP, 4 runs (98 to 100 atoms): 126 to 247 s each on 16 vCPUs (AMD EPYC, Intel Xeon).", "r²SCAN optical spectrum in VASP, 4 runs (98 to 100 atoms): 608 to 744 s each on 16 vCPUs (AMD EPYC)."]}